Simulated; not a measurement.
{"formula": "Ni3Al15Ge4", "space_group": "Im-3m", "property": "optical response and colour of a metal", "method": {"name": "r²SCAN", "program": "dft", "known_error": "In our tests on 21 metals, its reflectance near 633 nm missed the measured one by 4 percentage points in the median, but by 19 to 28 in copper, TiN and AuAl₂, and in an earlier test by 38 in VN."}, "notes": ["The spectrum is that of independent particles, without local fields or spin–orbit coupling. The free electrons' damping isn't calculated, but taken as 0.1 eV. The transitions between bands are smeared by 0.1 eV, and their lifetimes, which would smooth peaks and dips, are left out.", "A reflectance is a flat surface's at normal incidence, and the colour is that of its mirror reflection in daylight. They and ε are means over polarisations. The film is free-standing and has that mean ε, and the sunlight is AM1.5G. The sphere is far smaller than the wavelength, and a value for a range is a mean over photon energy.", "The lowest plasmon is taken as the first energy at which ε₁ rises through zero with an ε₂ under 2, or under 5 if that zero is sharp. The strongest peak of energy loss can lie far higher. Over 8 eV ε₁ often grazes zero, so the plasmon can be many eV wide, and another zero could have counted. Its energy hasn't been tested against measurement."], "values": {"unscreened_plasma_energy_of_free_electrons_eV": 2.34, "lowest_plasmon_eV": 16.57, "interband_onset_eV": null, "reflectance_percent": {"450 nm": 64, "550 nm": 63, "633 nm": 65, "650 nm": 64}, "permittivity_at_633_nm": {"ε1": 1.5, "ε2": 43}, "interband_ε2": {"0.5 eV": 39, "0.75 eV": 39, "1 eV": 40, "1.25 eV": 55, "1.5 eV": 52, "2 eV": 42, "3 eV": 27, "5 eV": 6.5}, "colour_CIELAB": {"L*": 84, "a*": 1, "b*": 0, "C*": 1}, "sunlight_absorbed_by_an_opaque_piece_percent": 36, "daylight_through_a_10_nm_film_percent": 11, "absorption_of_a_small_sphere_in_water_um2_per_um3": {"400 to 700 nm": 8.0, "700 to 1350 nm": 2.4}, "mean_interband_ε2_from_800_to_2500_nm": 46}, "structure": {"cell": {"a": 11.369}, "sites": [["Ni", "12d", 0.25, 0, 0.5], ["Al", "12e", 0.1955, 0, 0], ["Al", "48k", 0.1232, 0.1232, 0.3818], ["Ge", "16f", 0.1645, 0.1645, 0.1645]], "relaxed_in": "r²SCAN", "starting_structure": "a calculated one from the Materials Project"}, "ground_state": {"method": "r²SCAN", "program": "dft", "energy_above_hull_meV_per_atom": 15, "magnetic_order": "none"}, "notes_on_the_results": {"notes": ["The mean ε₁ first rises through zero at 0.39 eV, but with an ε₂ of 63 that is too damped to count as a plasmon. The lowest zero that is sharp, or has little loss, is the plasmon at 16.57 eV.", "Up to 8 eV, the mean ε₂ of the transitions between bands has a local peak of 58 at 1.4 eV. It is already over 1 at 0.3 eV, the lowest energy that is looked at, so no onset is given. A clear window, in which it stays under 1 just above the plasmon, is looked for only where the plasmon lies under 5 eV.", "The absorption of a small sphere of it in water has no strong, clear peak between 0.5 and 5 eV, but rises to 51 μm² per μm³ by 5 eV. The sphere's plasmon needs ε₁ near −3.5 and a small ε₂.", "The remaining notes are on the crystal's structure and ground state.", "The crystal's relaxation began in space group I-43m with 44 atoms in the primitive cell, and ended within 0.03 Å of the higher symmetry of space group Im-3m."]}, "run_times": {"this_property": ["r²SCAN single point with independent-particle optics (44 atoms, 5×5×5 k-mesh, 247 empty bands): 32 min on 16 vCPUs (AMD EPYC)."]}}